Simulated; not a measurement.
{"step": "Ru(acac)2(CO)2* → Ru(CH3C(O)CHC(CH2)O)(acac)(CO)2* + H*", "covered_by": "B*, 18 in the cell, or 10.6 a nm²", "abbreviations": {"acac": "acetylacetonate, C5H7O2"}, "face": "Ru(10-15)", "about": "Part of a network of reactions for the thermal atomic layer deposition of Ru on itself. The slab was cut from the crystal at rev-vdW-DF2's lattice (a = 2.711, c = 4.276 Å), and is 7.2 Å thick, with its lowest 50% of atoms held. It has narrow (0001) terraces, between steps of both close-packed sorts. In rev-vdW-DF2's tests of this slab with Cl, CO and an adatom, a finer k-mesh than the energies' moved an energy of adsorption by up to 0.01 eV (0.6%), a wider cell (where the site was the same) by 0.01 eV (0.6%), and more held layers by 0.13 eV (7.0%), where the percentages are of those energies' mean size.", "method": "Plane-wave PAW DFT in our DFT code. rev-vdW-DF2 made the structures and vibrations, from starts that learned potentials proposed, and r²SCAN+rVV10, optB88-vdW and RPBE are single points on those structures. optB88-vdW is close kin to rev-vdW-DF2, so their agreement shows little. RPBE has no dispersion, so it binds large fragments too weakly, to the slab and to each other. A star marks what is adsorbed. Energies are electronic, with no zero-point energy unless they say so. PET-MAD ran with D3 dispersion. The slab is Ru100, with its lowest 50 atoms held, in a cell of 1.69 nm² by 27.5 Å, with a dipole correction. Its k-mesh is 2×2 shifted for structures and 2×2 shifted for energies, which are extrapolated from a Gaussian smearing of 0.2 eV. Each energy had a search for lower electronic states. rev-vdW-DF2's also tested for a magnet, and the other methods have spin only where it found one. In a bond or a structure the slab's atoms are marked (s) and the layer's (l), and z is from the slab's highest atom under the layer alone. Atoms count as bonded within 1.22 times the sum of their covalent radii plus 0.1 Å, and hollows of different stacking aren't told apart. Wavenumbers are with the slab held still, so by the reduced mass the stretch of a bond to one of its atoms is too low, by up to about half where that atom is much the lighter. The layer is held still too, so the stretch of a heavy atom's bond to one of its light atoms can be several times too low. The layer serves as the surface. Its atoms stay near their places in the lowest arrangement found in which all touch the slab, and none of the slab's moves by over about 1.8 Å. Each energy is taken against that layer alone. Whatever the equation names is added to the whole layer. Whether such a layer would form, or last at a process's temperature, isn't tested here. Each reactant and product is at its lowest found, in a cell of its own with the whole layer.", "the_layer_alone_in_rev-vdW-DF2": {"copies_by_their_bonds": {"B to 5 Ru": 13, "B to 4 Ru": 4, "B to 3 Ru": 1}, "contacts_of_bonding_length_between_copies": {"B–B": 11}, "it_rebuilds_the_face": "It moves atoms of the slab by up to about 1.5 Å."}, "search": "The learned potential PET-MAD began 18 scans and 40 guesses with the bonds half made, and refined the lowest. DFT tried 2 of its lowest paths, and a lower one may exist. Moves between sites are taken to be faster than the step.", "known_errors": ["Against 15 barriers of small molecules on Ru, Rh, Ir and NiAl, derived from measurements (three are those of functionals that match molecular beams, one of them RPBE), the mean absolute error was 0.41 eV (46% of the mean size) in rev-vdW-DF2, 0.50 (55%) in r²SCAN+rVV10, 0.35 (39%) in optB88-vdW and 0.16 (18%) in RPBE. On average rev-vdW-DF2 put the 7 from the gas 0.56 eV (77%) too low, the 5 splittings on the surface 0.29 eV (31%) too low and the 3 recombinations 0.28 eV (22%) too high. In rev-vdW-DF2, 29 differences between them of over 0.2 eV (0.87 on average) were 58% off, and 86% had the right sign. So rev-vdW-DF2 missed our pass mark (0.2 eV and 25%, with differences under 50% off and 85% right in sign). RPBE met it. Trends between faces are barely tested. No measured case had a halogen, a precursor or a large ligand, or was on Mo or a silicide.", "In all 26 whole reactions that were checked against tabulated enthalpies (of metal halides, carbonyls and RuO₄), all four methods put the way from the gaseous precursor to the film too far uphill, by a mean 1.6 to 1.9 eV a molecule (47% to 57% of the mean size). Their spread doesn't show this error, and how it's shared among the steps is unknown.", "That check is of clean faces. Among spectators only two values were checked, water's binding among O on Ru and CO's barrier to burning among O on Rh (with 0.44 of a layer, against the measured 0.5), and the mean absolute error was 0.18 eV (20% of the mean size) in rev-vdW-DF2, 0.33 (37%) in r²SCAN+rVV10, 0.18 (21%) in optB88-vdW and 0.27 (30%) in RPBE. These are too few for a pass.", "A lower arrangement may exist. A fragment that is no step's reactant has seldom had such a start.", "Of 161 random states and tops on covered faces, a search twice as long from another seed found one lower by over 0.1 eV for 29 (18%), by 1.12 eV at most, and only a higher one for 25. It found one for 1 of the 2 that had none.", "In 14 random cases with no spin in the narrower cells, VASP's r²SCAN+rVV10 gave the saddles' heights over their two ends within 0.008 eV of this program's on average (1.0% of their mean size), and 0.04 eV at worst."], "outcome": "The top is a saddle that was converged on DFT's forces, with a negative curvature along its mode. DFT relaxations from its two sides gave the structures before and after it. Those could stop at 0.05 eV/Å, so either may be a shelf and no true minimum.", "top_above_the_reactants_eV": {"covered": {"rev-vdW-DF2": 0.44, "r²SCAN+rVV10": 0.42, "optB88-vdW": 0.51, "RPBE": 0.67, "range": "0.25 eV, 49% of their mean size (0.09 eV without RPBE)"}, "clean": {"rev-vdW-DF2": 0.51, "r²SCAN+rVV10": 0.34, "optB88-vdW": 0.56, "RPBE": 1.11}}, "top_above_the_free_molecule_eV": {"covered": {"rev-vdW-DF2": -2.44, "r²SCAN+rVV10": -2.91, "optB88-vdW": -2.35, "RPBE": 0.61, "range": "3.52 eV, 169% of their mean size (0.56 eV without RPBE)", "signs": "differ, but only by RPBE's"}, "clean": {"rev-vdW-DF2": -3.11, "r²SCAN+rVV10": -3.93, "optB88-vdW": -2.97, "RPBE": 0.76}}, "rise_of_the_top_from_the_clean_face_eV": {"rev-vdW-DF2": 0.67, "r²SCAN+rVV10": 1.02, "optB88-vdW": 0.63, "RPBE": -0.14, "range": "1.16 eV, 189% of their mean size (0.39 eV without RPBE)", "signs": "differ, but only by RPBE's"}, "rates": {"about": "By transition-state theory, at kT/h over the highest in free energy of the top and the two sides, with no tunnelling, diffusion or count of equivalent paths. Where two fragments meet, a constant is per site, and is to be multiplied by both coverages. The adsorbate's atoms vibrate harmonically on a rigid slab, with imaginary modes and those under 50 cm⁻¹ raised to that, which understates the entropy of what is loosely bound. They leave out the layer's own vibrations and the entropy of its arrangements. The products apart have no energy here, so no rise to them is counted.", "°C": [200, 300, 400], "forward": {"rev-vdW-DF2_zero_point_change_to_the_top_eV": -0.16, "rev-vdW-DF2_prefactor_over_the_top_at_300_°C_per_s": "3.6e+12", "log10_rate_constant_per_s": {"rev-vdW-DF2": [9.5, 10.0, 10.5], "r²SCAN+rVV10": [9.6, 10.2, 10.6], "optB88-vdW": [8.7, 9.4, 10.0], "RPBE": [7.1, 8.1, 8.8], "range": [2.5, 2.1, 1.8], "range_without_RPBE": [0.9, 0.8, 0.6]}}, "from_the_gas": {"about": "Of an ideal gas that is trapped at every collision, and then either leaves or takes this step, on 15 sites a nm².", "collisions_per_site_and_s_at_10_Pa": [4300.0, 3900.0, 3600.0], "log10_chance_per_collision": {"rev-vdW-DF2": [0.0, 0.0, 0.0], "r²SCAN+rVV10": [0.0, 0.0, 0.0], "optB88-vdW": [0.0, 0.0, 0.0], "RPBE": [-14.1, -13.2, -12.5], "range": [14.1, 13.2, 12.5], "range_without_RPBE": [0.0, 0.0, 0.0]}}}, "in_rev-vdW-DF2": {"apart": {"Ru(acac)2(CO)2*": "C to 1 Ru (×3); O to 1 Ru"}, "along_the_path": {"before": {"eV_against_the_top_on_the_structures_mesh": -0.3, "parting_C25–H28_Å": 1.14, "bonded": "C to 1 Ru (×2); O to 1 Ru (×2)"}, "top": {"eV_against_the_top_on_the_structures_mesh": 0.0, "parting_C25–H28_Å": 1.5, "bonded": "C to 1 Ru (×3); O to 1 Ru (×2); H to 1 Ru"}, "after": {"eV_against_the_top_on_the_structures_mesh": -0.75, "parting_C25–H28_Å": 2.63, "bonded": "C to 1 Ru (×3); O to 1 Ru (×2); H to 3 Ru"}}, "at_the_top": {"bonds_to_the_slab_Å": {"C6–Ru(s)": [2.2], "O7–Ru(s)": [2.1], "C8–Ru(s)": [2.22], "C25–Ru(s)": [2.34], "H28–Ru(s)": [1.72], "O29–Ru(s)": [2.15]}, "own_bonds_Å": {"C2–C6": 1.5, "Ru1–O7": 2.11, "C6–O7": 1.41, "C6–C8": 1.44, "C8–C10": 1.45, "C10–C11": 1.5, "Ru1–O15": 2.1, "C10–O15": 1.28, "C16–C20": 1.5, "Ru1–O21": 2.04, "C20–O21": 1.28, "C20–C22": 1.41, "C22–C24": 1.4, "C24–C25": 1.48, "Ru1–O29": 2.22, "C24–O29": 1.33, "Ru1–C30": 1.87, "C30–O31": 1.16, "Ru1–C32": 1.84, "C32–O33": 1.16}, "bader_charge_e": -0.45, "bader_charges_e": {"Ru1": 1.33, "C2": 0.04, "C6": 0.4, "O7": -1.03, "C8": -0.14, "C10": 0.77, "C11": 0.01, "O15": -1.07, "C16": 0.01, "C20": 0.76, "O21": -1.07, "C22": -0.04, "C24": 0.64, "C25": -0.15, "O29": -1.11, "C30": 0.97, "O31": -1.1, "C32": 0.98, "O33": -1.1}, "work_function_eV": {"the_layer_alone": 5.22, "with_it": 4.5}, "wavenumbers_cm-1": "962i 33 54 59 65 74 81 85 95 97 107 108 121 131 163 169 179 196 201 226 242 245 253 269 272 307 336 363 376 408 431 446 461 470 478 497 513 526 535 556 585 589 604 612 636 662 667 673 740 773 792 815 885 910 936 970 982 1001 1009 1009 1013 1017 1085 1099 1170 1178 1237 1245 1333 1344 1353 1355 1386 1395 1399 1401 1410 1414 1419 1437 1441 1493 1520 1659 1966 2032 2907 2927 2951 2971 2978 2986 3006 3014 3042 3042 3049 3052 3099", "structure_Å": "Ru1 0.00 0.00 3.13; C2 -0.76 3.64 2.29; H3 -0.06 4.06 1.55; H4 -1.57 4.37 2.44; H5 -0.21 3.51 3.23; C6 -1.30 2.32 1.82; O7 -0.29 1.38 1.56; C8 -2.58 1.81 2.25; H9 -3.30 2.51 2.69; C10 -2.87 0.41 2.47; C11 -4.29 -0.06 2.54; H12 -4.45 -0.84 1.79; H13 -4.47 -0.51 3.53; H14 -5.00 0.76 2.35; O15 -1.98 -0.50 2.67; C16 4.21 1.00 3.28; H17 4.26 1.31 4.33; H18 5.13 0.46 3.01; H19 4.15 1.91 2.67; C20 2.98 0.17 3.05; O21 1.88 0.78 3.30; C22 3.11 -1.17 2.64; H23 4.11 -1.59 2.66; C24 2.12 -2.01 2.11; C25 2.51 -3.39 1.74; H26 3.41 -3.71 2.28; H27 1.69 -4.09 1.92; H28 3.31 -3.19 0.48; O29 0.88 -1.61 1.87; C30 0.17 -1.28 4.47; O31 0.25 -2.07 5.31; C32 -0.58 1.16 4.43; O33 -0.91 1.82 5.32; Ru(s) -2.69 2.34 0.10; Ru(s) -0.45 0.76 -0.44; Ru(s) 2.25 -4.16 -0.45; Ru(s) -0.06 -2.24 0.05"}}, "notes": ["Ru(acac)2(CO)2* is bound differently on the clean face (Ru to 2 Ru; C to 1 Ru (×3); O to 1 Ru (×3); C to 3 Ru), so the two faces' values are of unlike states.", "Ru(acac)2(CO)2* is taken as it lands from the gas, with no full bond from its Ru to the slab. A form with one may be much lower, and may be the one in which it lands on another face."], "doubts": ["Some of these results are doubtful; see the notes after them."], "notes_on_the_results": {"doubts": ["Ru(acac)2(CO)2* moves an atom of the slab or the layer by 0.81 Å, so it doesn't simply lie on the face as that was cut.", "In rev-vdW-DF2 1 of 5 starts of Ru(acac)2(CO)2* on the clean face didn't stay as they were. The lowest of those became Ru(acac)2(CO)* + CO*, 0.40 eV below the given state, which may be short-lived."]}, "run_times": ["a search for a fragment's layers with the learned potential PET-MAD (140 atoms): 4,195 s on 16 vCPUs (Intel Xeon).", "anneals by molecular dynamics, and relaxations with a learned potential, and not DFT (118 atoms): 108 s on one shared H100.", "relaxations with a learned potential, and not DFT (118 atoms): 1 s on one shared H100.", "rev-vdW-DF2 relaxation of a slab in our DFT code, 5 runs (118 atoms): 183 to 428 s each on 16 vCPUs (AMD EPYC, Intel Xeon).", "rev-vdW-DF2 single point on a slab in our DFT code, with a search for lower electronic states, 4 runs (118 to 151 atoms): 131 to 1,252 s each on 16 vCPUs (AMD EPYC, Intel Xeon).", "a search for a fragment's poses with the learned potential PET-MAD (151 atoms): 4,537 s on 16 vCPUs (Intel Xeon).", "a search for a step's saddles with the learned potential PET-MAD (151 atoms): 1,661 s on 16 vCPUs (Intel Xeon).", "rev-vdW-DF2 search for a saddle and its ends in our DFT code, with the learned potential PET-MAD choosing the steps (151 atoms): 2,581 s on 16 vCPUs (Intel Xeon).", "r²SCAN+rVV10 single point on a slab in our DFT code, with a search for lower electronic states, 2 runs (118 to 151 atoms): 390 to 407 s each on 16 vCPUs (AMD EPYC).", "optB88-vdW single point on a slab in our DFT code, with a search for lower electronic states, 2 runs (118 to 151 atoms): 108 to 115 s each on 16 vCPUs (AMD EPYC).", "RPBE single point on a slab in our DFT code, with a search for lower electronic states, 2 runs (118 to 151 atoms): 81 to 180 s each on 16 vCPUs (Intel Xeon).", "rev-vdW-DF2 force constants of an adsorbate by finite differences in our DFT code, 6 runs (151 atoms): 1,411 to 2,856 s each on 16 vCPUs (AMD EPYC, Intel Xeon)."]}